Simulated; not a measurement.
{"series": "exchange with a surface group, as the crystal changes (reaction: SiH₂Cl₂(g) + H* → SiH₂Cl* + HCl(g); face: (000-1); cover of the other sites: H)", "what_changes": "the crystal", "about": "These values are gathered from the members' own records, and the series may have further members that aren't given here. A pair of members is compared in the methods that have both. The methods disagree on it if two put it in opposite orders, each by more than any stated margin, and it's otherwise too close to tell if one is within that margin. Signs are counted likewise. A percentage is null where the mean size is within the margin. Agreement between methods doesn't show that they're right.", "quantities": [{"quantity": "the largest rise on the whole way from the reactants to the products, any desorption included, in eV", "methods_and_checks": [{"for": ["4H-SiC, at a surface C atom"], "about": "Plane-wave PAW DFT on slabs in VASP 6.6.1, with no zero-point terms. A learned potential proposed the structures, r²SCAN+rVV10 converged them, and any other method is a single point on those. This sort of step hasn't been checked against measurements. Where 17 of our saddles' energies from the gas were set against experiments, mostly for small molecules on silicon and metals, r²SCAN+rVV10 was off by 0.38 eV on average (70% of their mean size), and too low in 16. On the same structures the error was 0.30 eV (55%) in rev-vdW-DF2, 0.28 eV (51%) in RPBE. These checks, and any counts of repeated searches, are from calculations in our DFT code, another code. On our DFT code's structures for 81 cases, VASP's barriers and energies differed from that code's by a mean 0.016 eV in r²SCAN+rVV10 (1.4% of their mean size), by 0.009 eV or less in HSE06-D3(BJ) and RPBE (under 1%), and by 0.031 eV in rev-vdW-DF2 (3%). In the 38 quickest of 64 cases that were repeated whole, r²SCAN+rVV10's values differed by a median 0.013 eV (1%). But three of those searches ended with another path or site, and had values up to fourfold, or 1.5 eV, apart. RPBE has no dispersion term, so can put a state that dispersion binds, as it does a large adsorbed molecule, far too high. The methods' agreement is therefore also counted without it. A value “on a cluster” is a hybrid's on the slab, corrected to the named method on a cluster that is cut from it, and so isn't independent of that hybrid's."}, {"for": ["AlN, at a surface N atom, with one top atom in four uncovered"], "about": "Plane-wave PAW DFT on slabs in VASP 6.6.1, with no zero-point terms. A learned potential proposed the structures, r²SCAN+rVV10 converged them, and any other method is a single point on those. This sort of step hasn't been checked against measurements. Where 17 of our saddles' energies from the gas were set against experiments, mostly for small molecules on silicon and metals, r²SCAN+rVV10 was off by 0.38 eV on average (70% of their mean size), and too low in 16. On the same structures the error was 0.30 eV (55%) in rev-vdW-DF2, 0.28 eV (51%) in RPBE. These checks, and any counts of repeated searches, are from calculations in our DFT code, another code. On our DFT code's structures for 81 cases, VASP's barriers and energies differed from that code's by a mean 0.016 eV in r²SCAN+rVV10 (1.4% of their mean size), by 0.009 eV or less in HSE06-D3(BJ) and RPBE (under 1%), and by 0.031 eV in rev-vdW-DF2 (3%). In the 38 quickest of 64 cases that were repeated whole, r²SCAN+rVV10's values differed by a median 0.013 eV (1%). But three of those searches ended with another path or site, and had values up to fourfold, or 1.5 eV, apart. RPBE has no dispersion term, so can put a state that dispersion binds, as it does a large adsorbed molecule, far too high. The methods' agreement is therefore also counted without it."}], "members": [{"member": "4H-SiC, at a surface C atom", "r²SCAN+rVV10": 2.53, "CCSD(T) on a cluster": 2.65, "HSE06-D3(BJ)": 2.42, "rev-vdW-DF2": 2.4, "RPBE": 3.21, "ωB97M-V on a cluster": 2.6}, {"member": "AlN, at a surface N atom, with one top atom in four uncovered", "r²SCAN+rVV10": 1.89, "HSE06-D3(BJ)": 2.0, "rev-vdW-DF2": 1.82, "RPBE": 1.29}], "agreement": {"margin": 0.03, "all methods but CCSD(T) on a cluster and RPBE and ωB97M-V on a cluster": {"on_each_member's_sign": {"agree": 2, "disagree": 0}, "on_each_pair's_order": {"agree": 1, "disagree": 0}}, "all methods": {"on_each_member's_sign": {"agree": 2, "disagree": 0}, "on_each_pair's_order": {"agree": 1, "disagree": 0}}, "HSE06-D3(BJ) against r²SCAN+rVV10": {"on_each_member's_sign": {"agree": 2, "disagree": 0}, "on_each_pair's_order": {"agree": 1, "disagree": 0}, "mean_difference": 0.0, "mean_absolute_difference_as_percent_of_the_mean_size": 5.0, "mean_absolute_difference_in_changes_between_members_as_percent_of_their_mean_size": 34.4}, "rev-vdW-DF2 against r²SCAN+rVV10": {"on_each_member's_sign": {"agree": 2, "disagree": 0}, "on_each_pair's_order": {"agree": 1, "disagree": 0}, "mean_difference": -0.1, "mean_absolute_difference_as_percent_of_the_mean_size": 4.5, "mean_absolute_difference_in_changes_between_members_as_percent_of_their_mean_size": 9.4}, "RPBE against r²SCAN+rVV10": {"on_each_member's_sign": {"agree": 2, "disagree": 0}, "on_each_pair's_order": {"agree": 1, "disagree": 0}, "mean_difference": 0.04, "mean_absolute_difference_as_percent_of_the_mean_size": 29.0, "mean_absolute_difference_in_changes_between_members_as_percent_of_their_mean_size": 200.0}}}, {"quantity": "the adsorption energy, in eV", "methods_and_checks": [{"for": ["4H-SiC, at a surface C atom"], "about": "Plane-wave PAW DFT on slabs in VASP 6.6.1, with no zero-point terms. A learned potential proposed the structures, r²SCAN+rVV10 converged them, and any other method is a single point on those. This sort of step hasn't been checked against measurements. Where 17 of our saddles' energies from the gas were set against experiments, mostly for small molecules on silicon and metals, r²SCAN+rVV10 was off by 0.38 eV on average (70% of their mean size), and too low in 16. On the same structures the error was 0.30 eV (55%) in rev-vdW-DF2, 0.28 eV (51%) in RPBE. These checks, and any counts of repeated searches, are from calculations in our DFT code, another code. On our DFT code's structures for 81 cases, VASP's barriers and energies differed from that code's by a mean 0.016 eV in r²SCAN+rVV10 (1.4% of their mean size), by 0.009 eV or less in HSE06-D3(BJ) and RPBE (under 1%), and by 0.031 eV in rev-vdW-DF2 (3%). In the 38 quickest of 64 cases that were repeated whole, r²SCAN+rVV10's values differed by a median 0.013 eV (1%). But three of those searches ended with another path or site, and had values up to fourfold, or 1.5 eV, apart. RPBE has no dispersion term, so can put a state that dispersion binds, as it does a large adsorbed molecule, far too high. The methods' agreement is therefore also counted without it. A value “on a cluster” is a hybrid's on the slab, corrected to the named method on a cluster that is cut from it, and so isn't independent of that hybrid's."}, {"for": ["AlN, at a surface N atom, with one top atom in four uncovered"], "about": "Plane-wave PAW DFT on slabs in VASP 6.6.1, with no zero-point terms. A learned potential proposed the structures, r²SCAN+rVV10 converged them, and any other method is a single point on those. This sort of step hasn't been checked against measurements. Where 17 of our saddles' energies from the gas were set against experiments, mostly for small molecules on silicon and metals, r²SCAN+rVV10 was off by 0.38 eV on average (70% of their mean size), and too low in 16. On the same structures the error was 0.30 eV (55%) in rev-vdW-DF2, 0.28 eV (51%) in RPBE. These checks, and any counts of repeated searches, are from calculations in our DFT code, another code. On our DFT code's structures for 81 cases, VASP's barriers and energies differed from that code's by a mean 0.016 eV in r²SCAN+rVV10 (1.4% of their mean size), by 0.009 eV or less in HSE06-D3(BJ) and RPBE (under 1%), and by 0.031 eV in rev-vdW-DF2 (3%). In the 38 quickest of 64 cases that were repeated whole, r²SCAN+rVV10's values differed by a median 0.013 eV (1%). But three of those searches ended with another path or site, and had values up to fourfold, or 1.5 eV, apart. RPBE has no dispersion term, so can put a state that dispersion binds, as it does a large adsorbed molecule, far too high. The methods' agreement is therefore also counted without it."}], "members": [{"member": "4H-SiC, at a surface C atom", "r²SCAN+rVV10": -0.29, "CCSD(T) on a cluster": -0.37, "HSE06-D3(BJ)": -0.42, "rev-vdW-DF2": -0.3, "RPBE": 0.14, "ωB97M-V on a cluster": -0.38}, {"member": "AlN, at a surface N atom, with one top atom in four uncovered", "r²SCAN+rVV10": -1.56, "HSE06-D3(BJ)": -1.88, "rev-vdW-DF2": -1.51, "RPBE": -0.43}], "agreement": {"margin": 0.03, "all methods but CCSD(T) on a cluster and RPBE and ωB97M-V on a cluster": {"on_each_member's_sign": {"agree": 2, "disagree": 0}, "on_each_pair's_order": {"agree": 1, "disagree": 0}}, "all methods": {"on_each_member's_sign": {"agree": 1, "disagree": 1}, "on_each_pair's_order": {"agree": 1, "disagree": 0}}, "HSE06-D3(BJ) against r²SCAN+rVV10": {"on_each_member's_sign": {"agree": 2, "disagree": 0}, "on_each_pair's_order": {"agree": 1, "disagree": 0}, "mean_difference": -0.225, "mean_absolute_difference_as_percent_of_the_mean_size": 24.3, "mean_absolute_difference_in_changes_between_members_as_percent_of_their_mean_size": 15.0}, "rev-vdW-DF2 against r²SCAN+rVV10": {"on_each_member's_sign": {"agree": 2, "disagree": 0}, "on_each_pair's_order": {"agree": 1, "disagree": 0}, "mean_difference": 0.02, "mean_absolute_difference_as_percent_of_the_mean_size": 3.2, "mean_absolute_difference_in_changes_between_members_as_percent_of_their_mean_size": 4.7}, "RPBE against r²SCAN+rVV10": {"on_each_member's_sign": {"agree": 1, "disagree": 1}, "on_each_pair's_order": {"agree": 1, "disagree": 0}, "mean_difference": 0.78, "mean_absolute_difference_as_percent_of_the_mean_size": 84.3, "mean_absolute_difference_in_changes_between_members_as_percent_of_their_mean_size": 55.1}}}, {"quantity": "the reaction energy, in eV", "methods_and_checks": [{"for": ["4H-SiC, at a surface C atom"], "about": "Plane-wave PAW DFT on slabs in VASP 6.6.1, with no zero-point terms. A learned potential proposed the structures, r²SCAN+rVV10 converged them, and any other method is a single point on those. This sort of step hasn't been checked against measurements. Where 17 of our saddles' energies from the gas were set against experiments, mostly for small molecules on silicon and metals, r²SCAN+rVV10 was off by 0.38 eV on average (70% of their mean size), and too low in 16. On the same structures the error was 0.30 eV (55%) in rev-vdW-DF2, 0.28 eV (51%) in RPBE. These checks, and any counts of repeated searches, are from calculations in our DFT code, another code. On our DFT code's structures for 81 cases, VASP's barriers and energies differed from that code's by a mean 0.016 eV in r²SCAN+rVV10 (1.4% of their mean size), by 0.009 eV or less in HSE06-D3(BJ) and RPBE (under 1%), and by 0.031 eV in rev-vdW-DF2 (3%). In the 38 quickest of 64 cases that were repeated whole, r²SCAN+rVV10's values differed by a median 0.013 eV (1%). But three of those searches ended with another path or site, and had values up to fourfold, or 1.5 eV, apart. RPBE has no dispersion term, so can put a state that dispersion binds, as it does a large adsorbed molecule, far too high. The methods' agreement is therefore also counted without it. A value “on a cluster” is a hybrid's on the slab, corrected to the named method on a cluster that is cut from it, and so isn't independent of that hybrid's."}, {"for": ["AlN, at a surface N atom, with one top atom in four uncovered"], "about": "Plane-wave PAW DFT on slabs in VASP 6.6.1, with no zero-point terms. A learned potential proposed the structures, r²SCAN+rVV10 converged them, and any other method is a single point on those. This sort of step hasn't been checked against measurements. Where 17 of our saddles' energies from the gas were set against experiments, mostly for small molecules on silicon and metals, r²SCAN+rVV10 was off by 0.38 eV on average (70% of their mean size), and too low in 16. On the same structures the error was 0.30 eV (55%) in rev-vdW-DF2, 0.28 eV (51%) in RPBE. These checks, and any counts of repeated searches, are from calculations in our DFT code, another code. On our DFT code's structures for 81 cases, VASP's barriers and energies differed from that code's by a mean 0.016 eV in r²SCAN+rVV10 (1.4% of their mean size), by 0.009 eV or less in HSE06-D3(BJ) and RPBE (under 1%), and by 0.031 eV in rev-vdW-DF2 (3%). In the 38 quickest of 64 cases that were repeated whole, r²SCAN+rVV10's values differed by a median 0.013 eV (1%). But three of those searches ended with another path or site, and had values up to fourfold, or 1.5 eV, apart. RPBE has no dispersion term, so can put a state that dispersion binds, as it does a large adsorbed molecule, far too high. The methods' agreement is therefore also counted without it."}], "members": [{"member": "4H-SiC, at a surface C atom", "r²SCAN+rVV10": 0.53, "CCSD(T) on a cluster": 0.3, "HSE06-D3(BJ)": 0.28, "rev-vdW-DF2": 0.45, "RPBE": 1.02, "ωB97M-V on a cluster": 0.33}, {"member": "AlN, at a surface N atom, with one top atom in four uncovered", "r²SCAN+rVV10": 0.11, "HSE06-D3(BJ)": -0.09, "rev-vdW-DF2": 0.1, "RPBE": 0.65}], "agreement": {"margin": 0.03, "all methods but CCSD(T) on a cluster and RPBE and ωB97M-V on a cluster": {"on_each_member's_sign": {"agree": 1, "disagree": 1}, "on_each_pair's_order": {"agree": 1, "disagree": 0}}, "all methods": {"on_each_member's_sign": {"agree": 1, "disagree": 1}, "on_each_pair's_order": {"agree": 1, "disagree": 0}}, "HSE06-D3(BJ) against r²SCAN+rVV10": {"on_each_member's_sign": {"agree": 1, "disagree": 1}, "on_each_pair's_order": {"agree": 1, "disagree": 0}, "mean_difference": -0.225, "mean_absolute_difference_as_percent_of_the_mean_size": 70.3, "mean_absolute_difference_in_changes_between_members_as_percent_of_their_mean_size": 11.9}, "rev-vdW-DF2 against r²SCAN+rVV10": {"on_each_member's_sign": {"agree": 2, "disagree": 0}, "on_each_pair's_order": {"agree": 1, "disagree": 0}, "mean_difference": -0.045, "mean_absolute_difference_as_percent_of_the_mean_size": 14.1, "mean_absolute_difference_in_changes_between_members_as_percent_of_their_mean_size": 16.7}, "RPBE against r²SCAN+rVV10": {"on_each_member's_sign": {"agree": 2, "disagree": 0}, "on_each_pair's_order": {"agree": 1, "disagree": 0}, "mean_difference": 0.515, "mean_absolute_difference_as_percent_of_the_mean_size": 160.9, "mean_absolute_difference_in_changes_between_members_as_percent_of_their_mean_size": 11.9}}}]}